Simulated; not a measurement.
{"formula": "K3Nb3O6(BO3)2", "space_group": "P-62m", "property": "surface energy and band edges", "of": {"face": "(1 0 -1 0)", "termination": "half a plane of O, with K at 0.71 Å beneath it as cut"}, "method": {"name": "r²SCAN on a slab, with HSE06 for the band edges that are marked so", "program": "dft", "known_error": "In our tests on ten faces, ionisation energies were on average 0.4 eV off in HSE06 and 0.8 in r²SCAN, and up to 1.1 and 1.7 too low (MgO), and seven faces' affinities 0.3 and 0.4 eV off on average, and up to 0.9 and 1.2; the surface energy is untested."}, "notes": ["The band edges are the crystal's own, and leave out the face's states in the gap.", "The cut leaves half of one plane on each side, and a face that ends in a whole plane can have very different values.", "The cut breaks 29.1 K–O (2.92 to 3.13 Å) and 5.8 Nb–O (2.04 Å) bonds per nm², for the two new faces together.", "The slab is bare and stoichiometric. A learned potential (PET-OMat) chose its cut and starting positions, from which r²SCAN relaxed it, with its middle held. A reconstruction may have been missed.", "The remaining notes are on the crystal's structure and ground state.", "A measured crystal that otherwise matches it is reported with a distortion to a lower symmetry, which the calculated one lacks.", "The gap in r²SCAN is typically 20 to 30% too narrow, by our tests."], "values": {"surface_energy_J_per_m2": 1.03, "ionisation_energy_eV": 7.2, "electron_affinity_eV": 4.65, "ionisation_energy_hse06_eV": 8.0, "electron_affinity_hse06_eV": 4.53, "gap_at_face_eV": 1.16, "filled_surface_states_above_valence_top_eV": 1.39, "tensile_surface_stress_averaged_over_directions_N_per_m": 2.4, "outer_atoms_move_out_from_slab_middle_A": {"O": -0.08}}, "structure": {"cell": {"a": 8.826, "c": 3.9}, "sites": [["K", "3f", 0.4048, 0, 0], ["Nb", "3g", 0.7539, 0, 0.5], ["B", "2d", "1/3", "2/3", 0.5], ["O", "3f", 0.736, 0, 0], ["O", "3g", 0.1786, 0, 0.5], ["O", "6k", 0.1891, 0.6861, 0.5]], "relaxed_in": "r²SCAN", "starting_structure": "a calculated one from the Materials Project", "slab": {"atoms": 60, "thickness_A": 22.9, "surface_cell": {"a": 3.9, "b": 8.83, "gamma": 90.0}}}, "ground_state": {"method": "r²SCAN", "program": "dft", "energy_above_hull_meV_per_atom": 0, "magnetic_order": "none"}, "run_times": {"this_property": ["The learned potential PET-OMat, first guess at the structure, which DFT may not use (20 atoms): 12 s on 4 vCPUs (AMD EPYC).", "The learned potential PET-OMat, screening and relaxations of candidate slabs, 4 runs (at most 128 atoms): from 2.5 min (1 face) to 11 min (9 faces) on 16 vCPUs (AMD EPYC), summing to 24 min.", "r²SCAN single point, 17 runs: from 11 s (40 atoms, 42 k-points) to 6.5 min (120 atoms, 35 k-points, cell with vacuum) on 16 vCPUs, summing to 29 min.", "r²SCAN single point, 5 runs: from 10 s (20 atoms, 63 k-points) to 25 s (40 atoms, 8 k-points, cell with vacuum) on 4 vCPUs, summing to 72 s.", "r²SCAN relaxation in a fixed cell, 4 runs (cell with vacuum): from 25 s (40 atoms, 10 k-points, 9 steps) to 3.3 min (200 atoms, 2 k-points, 10 steps) on 16 vCPUs, summing to 6.7 min.", "r²SCAN single point with band energies, 2 runs (cell with vacuum): 62 s (60 atoms, 18 k-points, bands at 26 k-points) and 6.8 min (200 atoms, 6 k-points, bands at 14 k-points) on 16 vCPUs.", "r²SCAN single point with band energies (20 atoms, 54 k-points, bands at 1 k-point): 10 s on 4 vCPUs (AMD EPYC).", "HSE06 single point, 3 runs: from 22 s (20 atoms, 54 k-points) to 3.0 min (120 atoms, 2 k-points, cell with vacuum) on 16 vCPUs, summing to 4.9 min.", "Together these used 20 vCPU-hours.", "These runs were for 6 cuts of its faces together."]}}